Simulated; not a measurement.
{"step": "SiHCl* → SiCl* + H*", "face": "NiSi(010)", "about": "Part of a network of reactions for the thermal atomic layer deposition of NiSi on itself. The slab was cut from the crystal at rev-vdW-DF2's lattice (a = 5.156, b = 3.364, c = 5.600 Å), and is 6.7 Å thick, with its lowest 40% of atoms held and Ni and Si outermost. In rev-vdW-DF2 its surface energy is 16% above that of the lowest face that was tried, (111), at chemical potentials midway between those of the film's equilibria with its two neighbouring solids. In rev-vdW-DF2's tests of this slab with Cl, CO and an adatom, a finer k-mesh than the energies' moved an energy of adsorption by up to 0.01 eV (0.9%), a wider cell (where the site was the same) by 0.05 eV (3.9%), and more held layers by 0.03 eV (2.3%), where the percentages are of those energies' mean size. Large adsorbates in the wide cell also shift the top atoms sideways, by up to 0.5 Å, which those tests don't cover. ", "method": "Plane-wave PAW DFT in our DFT code. rev-vdW-DF2 made the structures and vibrations, from starts that learned potentials proposed, and r²SCAN+rVV10, optB88-vdW and RPBE are single points on those structures. optB88-vdW is close kin to rev-vdW-DF2, so their agreement shows little, and RPBE has no dispersion, so it binds large fragments too weakly. A star marks what is adsorbed. Each fragment is alone in its cell on a clean face, where a film that grows is crowded and rough. Energies are electronic, with no zero-point energy unless they say so. The slab is Ni40Si40, with its lowest 32 atoms held, in a cell of 1.16 nm² by 22.5 Å, with a dipole correction. Its k-mesh is 2×2 shifted for structures and 3×3 shifted for energies, which are extrapolated from a Gaussian smearing of 0.2 eV. Each energy had a search for lower electronic states. rev-vdW-DF2's also tested for a magnet, and the other methods have spin only where it found one. Wavenumbers are with the slab held still, so by the reduced mass the stretch of a bond to one of its atoms is too low, by up to about half where that atom is much the lighter. Reactants and products are each at their lowest found, and apart, from runs that aren't among those timed here. Atoms count as bonded within 1.22 times the sum of their covalent radii plus 0.1 Å, and hollows of different stacking aren't told apart.", "search": "The learned potential PET-MAD began 18 scans and 40 guesses with the bonds half made, and refined the lowest, which it also tried at 24 other places. Another learned potential climbed from 32 copies of the lowest tops. DFT tried 4 of the lowest paths, and a lower one may exist. Moves between sites and conformers are taken to be faster than the step. One calculator jumped between all these structures, which is the likely cause of any warning on its trajectory's energy.", "known_errors": ["Against 15 barriers of small molecules on Ru, Rh, Ir and NiAl, derived from measurements (three are those of functionals that match molecular beams, one of them RPBE), the mean absolute error was 0.41 eV (46% of the mean size) in rev-vdW-DF2, 0.50 (55%) in r²SCAN+rVV10, 0.35 (39%) in optB88-vdW and 0.16 (18%) in RPBE. On average rev-vdW-DF2 put the 7 from the gas 0.56 eV (77%) too low, the 5 splittings on the surface 0.29 eV (31%) too low and the 3 recombinations 0.28 eV (22%) too high. In rev-vdW-DF2, 29 differences between them of over 0.2 eV (0.87 on average) were 58% off, and 86% had the right sign. So rev-vdW-DF2 missed our pass mark (0.2 eV and 25%, with differences under 50% off and 85% right in sign). RPBE met it. Trends between faces are barely tested. No measured case had a halogen, a precursor or a large ligand, or was on Mo or a silicide.", "A random 162 steps were searched again on PET-MAD alone, about three times as hard and from another seed. In rev-vdW-DF2 its top was over 0.1 eV lower (about 14% of a typical barrier) in 24, and that much higher in 11. Only 10 of the lower ones were converged saddles that lead to the products, and those were at most 0.5 eV lower.", "As a test of the program alone, VASP made r²SCAN+rVV10 single points on the same structures for 1099 steps of smaller fragments without spin. Its barriers differed from our DFT code's by a mean 0.004 eV (0.6% of their mean size), and by at most 0.03."], "outcome": "The top is a saddle that was converged on DFT's forces, with a negative curvature along its mode. DFT relaxations from its two sides gave the structures before and after it. Those could stop at 0.05 eV/Å, so either may be a shelf and no true minimum.", "top_above_the_reactants_eV": {"rev-vdW-DF2": 0.27, "r²SCAN+rVV10": 0.41, "optB88-vdW": 0.28, "RPBE": 0.3, "range": "0.14 eV, 44% of their mean size (0.14 eV without RPBE)"}, "reaction_energy_eV": {"rev-vdW-DF2": -0.3, "r²SCAN+rVV10": -0.26, "optB88-vdW": -0.29, "RPBE": -0.29, "range": "0.04 eV, 14% of their mean size (0.04 eV without RPBE)", "signs": "agree"}, "rates": {"about": "By transition-state theory, at kT/h over the highest in free energy of the top and the two sides, with no tunnelling, diffusion or count of equivalent paths. Where two fragments meet, a constant is per site, and is to be multiplied by both coverages. The adsorbate's atoms vibrate harmonically on a rigid slab, with imaginary modes and those under 50 cm⁻¹ raised to that, which understates the entropy of what is loosely bound.", "°C": [200, 300, 400], "forward": {"rev-vdW-DF2_zero_point_change_to_the_top_eV": -0.05, "rev-vdW-DF2_prefactor_over_the_top_at_300_°C_per_s": "3.8e+12", "log10_rate_constant_per_s": {"rev-vdW-DF2": [10.1, 10.6, 10.9], "r²SCAN+rVV10": [8.6, 9.3, 9.9], "optB88-vdW": [10.0, 10.5, 10.9], "RPBE": [9.8, 10.3, 10.7], "range": [1.5, 1.3, 1.0], "range_without_RPBE": [1.5, 1.3, 1.0]}}, "backward": {"rev-vdW-DF2_zero_point_change_to_the_top_eV": -0.03, "rev-vdW-DF2_prefactor_over_the_top_at_300_°C_per_s": "2.8e+12", "log10_rate_constant_per_s": {"rev-vdW-DF2": [6.7, 7.7, 8.4], "r²SCAN+rVV10": [5.6, 6.8, 7.7], "optB88-vdW": [6.6, 7.7, 8.4], "RPBE": [6.5, 7.5, 8.3], "range": [1.1, 0.9, 0.7], "range_without_RPBE": [1.1, 0.9, 0.7]}}}, "in_rev-vdW-DF2": {"apart": {"SiHCl*": "Si to 1 Ni and 2 Si; H to 1 Ni", "H*": "H to 1 Si", "SiCl*": "Si to 2 Ni and 2 Si"}, "along_the_path": {"before": {"eV_against_the_top_on_the_structures_mesh": -0.01, "parting_Si1–H2_Å": 1.85, "bonded": "Si to 2 Ni and 1 Si; H to 1 Si"}, "top": {"eV_against_the_top_on_the_structures_mesh": 0.0, "parting_Si1–H2_Å": 2.17, "bonded": "Si to 2 Ni and 1 Si; H to 1 Si"}, "after": {"eV_against_the_top_on_the_structures_mesh": 0.0, "parting_Si1–H2_Å": 2.42, "bonded": "Si to 2 Ni and 1 Si; H to 1 Si"}}, "at_the_top": {"bonds_to_the_slab_Å": {"Si1–Ni(s)": [2.25, 2.4], "Si1–Si(s)": [2.36], "H2–Si(s)": [1.55]}, "own_bonds_Å": {"Si1–Cl3": 2.08}, "bader_charge_e": -0.38, "bader_charges_e": {"Si1": 0.95, "H2": -0.61, "Cl3": -0.72}, "work_function_eV": {"clean": 5.01, "with_it": 5.12}, "d_band_centre_of_the_bonded_atoms_when_clean_eV": -1.77, "largest_move_of_a_slab_atom_Å": 0.17, "wavenumbers_cm-1": "31 65 108 182 289 373 526 604 1750", "structure_Å": "Si1 0.00 0.00 1.39; H2 2.00 -0.85 1.38; Cl3 -0.25 0.17 3.44; Si(s) 0.60 1.87 0.08; Ni(s) -1.65 0.93 -0.08; Ni(s) -0.94 -1.53 0.03; Si(s) 2.71 -0.70 0.01"}}, "doubts": ["Some of these results are doubtful; see the notes after them."], "notes_on_the_results": {"doubts": ["On a rigid slab the saddle has no imaginary mode, so its lowest one is left out of the rates."]}, "run_times": ["a search for a fragment's poses with the learned potential PET-MAD (83 atoms): 200 s on 16 vCPUs (Intel Xeon).", "a search for a step's saddles with the learned potential PET-MAD (83 atoms): 681 s on 16 vCPUs (AMD EPYC).", "rev-vdW-DF2 search for a saddle and its ends in our DFT code, with the learned potential PET-MAD choosing the steps, 2 runs (83 atoms): 222 to 991 s each on 16 vCPUs (AMD EPYC).", "rev-vdW-DF2 relaxation of a slab in our DFT code (80 atoms): 40 s on 16 vCPUs (Intel Xeon).", "rev-vdW-DF2 single point on a slab in our DFT code, with a search for lower electronic states, 3 runs (80 to 83 atoms): 25 to 288 s each on 16 vCPUs (AMD EPYC, Intel Xeon).", "r²SCAN+rVV10 single point on a slab in our DFT code, with a search for lower electronic states, 2 runs (80 to 83 atoms): 167 to 243 s each on 16 vCPUs (AMD EPYC, Intel Xeon).", "optB88-vdW single point on a slab in our DFT code, with a search for lower electronic states, 2 runs (80 to 83 atoms): 35 to 48 s each on 16 vCPUs (AMD EPYC, Intel Xeon).", "RPBE single point on a slab in our DFT code, with a search for lower electronic states, 2 runs (80 to 83 atoms): 28 to 124 s each on 16 vCPUs (AMD EPYC, Intel Xeon).", "searches for saddles and their ends with a learned potential, and not DFT (83 atoms): 26 s on one shared H100.", "rev-vdW-DF2 force constants of an adsorbate by finite differences in our DFT code (83 atoms): 403 s on 16 vCPUs (Intel Xeon)."]}